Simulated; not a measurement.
{"formula": "Zn3WN4", "space_group": "Pmn2_1", "property": "surface energy and band edges", "of": {"face": "(0 1 0)", "termination": "Zn2N2, with ZnWN at 0.90 Å beneath it as cut"}, "method": {"name": "r²SCAN on a slab, with HSE06 for the band edges that are marked so", "program": "dft", "known_error": "In our tests on ten faces, ionisation energies were on average 0.4 eV off in HSE06 and 0.8 in r²SCAN, and up to 1.1 and 1.7 too low (MgO), and seven faces' affinities 0.3 and 0.4 eV off on average, and up to 0.9 and 1.2; the surface energy is untested."}, "notes": ["The band edges are the crystal's own, and leave out the face's states in the gap.", "The cut breaks 11.6 Zn–N (2.02 Å) bonds per nm², for the two new faces together.", "The slab is bare and stoichiometric. A learned potential (PET-OMat) chose its cut and starting positions, from which r²SCAN relaxed it, with its middle held. A reconstruction may have been missed.", "The values leave out spin–orbit coupling.", "The remaining notes are on the crystal's structure and ground state.", "The gap in r²SCAN is typically 20 to 30% too narrow, by our tests."], "values": {"surface_energy_J_per_m2": 0.99, "ionisation_energy_eV": 5.71, "electron_affinity_eV": 2.72, "ionisation_energy_hse06_eV": 6.18, "electron_affinity_hse06_eV": 2.33, "gap_at_face_eV": 2.82, "filled_surface_states_above_valence_top_eV": 0.17, "tensile_surface_stress_averaged_over_directions_N_per_m": -1.2, "outer_atoms_move_out_from_slab_middle_A": {"N": -0.04, "Zn": -0.31}}, "structure": {"cell": {"a": 6.514, "b": 5.634, "c": 5.309}, "sites": [["Zn", "2a", 0, 0.1676, 0], ["Zn", "4b", 0.2487, 0.3324, 0.4993], ["W", "2a", 0, 0.83, 0.5], ["N", "2a", 0, 0.1433, 0.6163], ["N", "2a", 0, 0.8292, 0.1498], ["N", "4b", 0.2366, 0.6735, 0.6159]], "relaxed_in": "r²SCAN", "starting_structure": "a calculated one from the Materials Project", "slab": {"atoms": 48, "thickness_A": 16.9, "surface_cell": {"a": 5.31, "b": 6.51, "gamma": 90.0}}}, "ground_state": {"method": "r²SCAN", "program": "dft", "energy_above_hull_meV_per_atom": 0, "magnetic_order": "none"}, "run_times": {"this_property": ["The learned potential PET-OMat, first guess at the structure, which DFT may not use (16 atoms): 7 s on 4 vCPUs (AMD EPYC).", "The learned potential PET-OMat, screening and relaxations of candidate slabs, 3 runs (at most 128 atoms): from 1.8 min (1 face) to 5.7 min (13 faces) on 16 vCPUs, summing to 9.5 min.", "r²SCAN relaxation in a fixed cell (32 atoms, 12 k-points, cell with vacuum, 5 steps): 35 s on 4 vCPUs (AMD EPYC 9R45).", "r²SCAN relaxation in a fixed cell, 4 runs (cell with vacuum): from 13 s (32 atoms, 9 k-points, 5 steps) to 39 s (80 atoms, 8 k-points, 5 steps) on 16 vCPUs (AMD EPYC), summing to 89 s.", "r²SCAN relaxation in a fixed cell (48 atoms, 8 k-points, cell with vacuum, 5 steps): 4 s on one H100 GPU.", "r²SCAN single point, 9 runs: from 12 s (16 atoms, 80 k-points) to 44 s (32 atoms, 16 k-points, cell with vacuum) on 4 vCPUs, summing to 3.7 min.", "r²SCAN single point, 4 runs (cell with vacuum): from 19 s (48 atoms, 16 k-points) to 33 s (80 atoms, 12 k-points) on 16 vCPUs (AMD EPYC), summing to 97 s.", "r²SCAN single point with band energies, 3 runs (bands at 22 k-points, cell with vacuum): from 31 s (48 atoms, 16 k-points) to 85 s (80 atoms, 12 k-points) on 16 vCPUs (AMD EPYC), summing to 2.5 min.", "r²SCAN single point with band energies, 2 runs (16 atoms, bands at 1 k-point): 8 s (32 k-points) and 10 s (54 k-points) on 4 vCPUs (AMD EPYC).", "HSE06 single point with band energies (16 atoms, 54 k-points, bands at 6 k-points): 17 s on 16 vCPUs (AMD EPYC).", "HSE06 single point, 3 runs (6 k-points, cell with vacuum): from 3.1 min (32 atoms) to 11 min (48 atoms) on 16 vCPUs (AMD EPYC), summing to 18 min.", "Together these used 9.3 vCPU-hours and 4 s of an H100.", "These runs were for 3 cuts of its faces together."]}}